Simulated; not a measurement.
{"formula": "Hf2Mn3Ge", "space_group": "R-3m", "property": "plasma frequency and Fermi velocity", "method": {"name": "r²SCAN", "program": "The DFT code and BoltzTraP2 26.3.1", "known_error": "In our tests on 28 metals, its plasma frequencies missed the measured ones by 13% in the median and were mostly too high, most of all in the magnets Fe and FeSn, at 1.7 and 2.6 times the measured."}, "notes": ["BoltzTraP2 interpolated the bands from 1550 irreducible k-points. The sums over the Fermi surface are at 300 K, without spin–orbit coupling, averaged over magnetic domains. The plasma frequency is Drude's, unscreened. All electrons are taken to have one mean free path λ, which isn't calculated. Correlations that make electrons heavier are left out.", "These are the figures of the magnetic order that is given, and can change much with that order.", "The remaining notes are on the crystal's structure and ground state.", "r²SCAN can give a metal moments that are too large, or that the real one lacks, and can choose the wrong order.", "r²SCAN's large moments on Mn made several metals' volumes over 5% too large in our tests."], "caution": "The crystal's structure or ground state is in some doubt; see the notes after the results.", "structure": {"cell": {"a": 5.079, "c": 12.687}, "sites": [["Hf", "6c", 0, 0, 0.377], ["Mn", "9d", 0.5, 0, 0.5], ["Ge", "3a", 0, 0, 0]], "relaxed_in": "r²SCAN", "starting_structure": "a calculated one from the Alexandria database"}, "values": {"plasma_frequency_eV": 3.12, "rms_fermi_velocity_1e5_m_per_s": 2.82, "resistivity_times_mean_free_path_1e-16_ohm_m2": 15.7, "lowest_plasma_frequency_eV": 3.02, "highest_plasma_frequency_eV": 3.32, "resistivity_times_mean_free_path_along_best_axis_1e-16_ohm_m2": 14.9, "resistivity_times_mean_free_path_along_worst_axis_1e-16_ohm_m2": 16.2, "spin_polarisation_of_current_percent": 24}, "ground_state": {"method": "r²SCAN", "program": "dft", "energy_above_hull_meV_per_atom": 91, "magnetic_order": "ferrimagnetic"}, "notes_on_the_results": {"notes": ["The plasma frequency is 3.02 eV in the ab plane and 3.32 along c, with a root mean square of 3.12.", "The resistivity times λ is 16.2 × 10⁻¹⁶ Ω m² in the ab plane and 14.9 along c, with a harmonic mean of 15.7.", "The mean plasma frequency is 2.46 eV for the majority spin and 1.92 eV for the minority spin, which add in squares. In these sums the two spins have 0.29 and 0.45 states per eV and atom, with root-mean-square velocities of 3.54 and 2.23 × 10⁵ m/s. With one relaxation time, the current's spin polarisation is 24%, in favour of the majority spin.", "The remaining notes are on the crystal's structure and ground state.", "Another structure of this formula, one from Alexandria in space group P6_3/mmc, lies 41 meV per atom below the crystal.", "A non-collinear magnetic order, of which none was calculated, is likely to be lower.", "In its magnetic order, a distortion strains the crystal by up to 1.7% and shifts atoms by up to 0.02 Å, which is averaged out in the structure that is given."]}, "run_times": {"this_property": ["r²SCAN single point with band energies, 6 runs (6 atoms, 945 k-points, spin-polarised): from 29 s (bands at 205 k-points) to 63 s (bands at 775 k-points) on 16 vCPUs, summing to 4.3 min.", "BoltzTraP2, band interpolation and Boltzmann transport, 3 runs (6 atoms): from 7 s (12 bands, 205 irreducible k-points) to 14 s (13 bands, 1,550 irreducible k-points) on 4 vCPUs (Intel Xeon), summing to 28 s.", "Together these used 71 vCPU-minutes."]}}